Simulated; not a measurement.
{"formula": "LaVO4", "space_group": "P2_1/c", "property": "point defect", "of": {"defect": "Si on V's site"}, "method": {"name": "HSE06 supercell at one k-point, with the atoms held where r²SCAN left them after a search in PBEsol, and corrected for its size", "program": "VASP 6.6.1, with our DFT code for the band gap and the permittivities, and pydefect 0.10.1 for the correction", "known_error": "Only two deep acceptors' levels were checked, which were 0.06 and 0.13 eV deeper than measured; it binds localised holes less deeply than our study in r²SCAN, by up to 2 eV in the widest gaps."}, "notes": ["Charges from +1 to −1 were calculated, in a supercell of 72 atoms whose images lie 9.9 Å apart. There, at one mean-value k-point, away from Γ, VASP relaxed eight defect structures with PBEsol, and then, with r²SCAN, the best at each charge that the defect held. A relaxation stops, often at its first step in the second functional, once it is predicted to gain under 4 meV more in the first or 8 meV in the second, and that gain is counted. One that runs out of steps may have up to 50 meV left. The size correction (after Kumagai and Oba) uses a static permittivity of 13.4 to 18.7 by axis.", "Only the nearest neighbours are listed, so longer bonds may be left out.", "In such a compound of V, HSE06's gap may be too wide as well as too narrow, and the levels' depths err with it.", "The remaining notes are on the crystal's structure and ground state.", "A real form can lie above another if it is made at high pressure or temperature. DFT can also misrank two forms, as r²SCAN puts rutile above anatase, and hcp Co above bcc.", "In our tests on thirteen oxides of pentavalent V, the gap in r²SCAN was from 13% narrower than the measured one to 30% wider, and more often wider."], "caution": "Some of these results are doubtful; see the notes after them.", "values": {"host_band_gap_eV": 5.15, "stable_charges": [0, -1], "further_charges_may_be_stable": true, "transition_levels": [{"charges": "0/-1", "above_valence_band_eV": 1.02, "below_conduction_band_eV": 4.13}]}, "structure": {"cell": {"a": 6.724, "b": 7.29, "c": 8.4, "beta": 125.73}, "sites": [["La", "4e", 0.1756, 0.1564, 0.2781], ["V", "4e", 0.3138, 0.6649, 0.1988], ["O", "4e", 0.1116, 0.6562, 0.6141], ["O", "4e", 0.1814, 0.0016, 0.7541], ["O", "4e", 0.3424, 0.6054, 0.0181], ["O", "4e", 0.391, 0.2202, 0.1183]], "relaxed_in": "r²SCAN", "starting_structure": "a measured one from the Crystallography Open Database"}, "ground_state": {"method": "r²SCAN", "program": "our DFT code", "energy_above_hull_meV_per_atom": 10, "magnetic_order": "none"}, "notes_on_the_results": {"notes": ["VASP then ran HSE06 on three of the defect's structures and on the perfect cell, with the atoms held. Those are the states that were stable in r²SCAN or might become so, and the hybrid hasn't tested any other charge. The valence-band top is the perfect cell's highest level, moved by r²SCAN's step from its k-point to the true top, and the gap of 5.2 eV is HSE06's by our DFT code.", "As the Fermi level rises through the gap, the defect's charge goes from 0 to −1. (0/−1) lies 1.02 eV above the valence-band top and 4.13 eV below the conduction-band bottom. No positive state was found to be stable in the gap (but no starting structure put a second hole into the first one's distortion).", "Counting from the valence-band top, the study from r²SCAN's energies, in the same gap, has (0/−1) at 1.46 eV. That study's energy at a charge of 0 isn't plain r²SCAN's, whose self-interaction tends to spread a carrier. The trapped hole's energy is taken from its orbital, as calculated in the same structure without that carrier.", "At a charge of −1, it has 4 O at 1.64 Å, where V had 4 O at 1.69 to 1.72 Å. At a charge of 0, with one unpaired electron and 69% of the atoms' spin on one O, it has 4 O at 1.61 to 1.68 Å, where V had 4 O at 1.69 to 1.72 Å.", "At a charge of 0, HSE06 leaves a force of 0.9 eV/Å, net of any in the perfect cell, on an atom, so that state might gain up to some tenths of an eV by relaxing. With self-interaction taken out, the study in r²SCAN traps a hole 1.46 eV from the valence-band top, at a charge of 0. Methods can differ by half an eV or more on such a carrier, even on one structure.", "The remaining notes are on the crystal's structure and ground state.", "The crystal lies 10 meV per atom above another structure of this formula, one from the Materials Project in space group I4_1/amd."]}, "run_times": {"this_property": ["Our DFT code, r²SCAN single point (24 atoms, 36 k-points): 26 s on 4 vCPUs (Intel Xeon).", "Our DFT code, HSE06 single point with band energies (24 atoms, 20 k-points, bands at 3 k-points): 2.5 min on 16 vCPUs (AMD EPYC).", "Our DFT code, r²SCAN single point with band energies (24 atoms, 60 k-points, bands at 4 k-points): 11 s on 16 vCPUs (AMD EPYC).", "Our DFT code, r²SCAN DFPT Γ-point phonons, permittivity and Born charges with their ground state (24 atoms, 36 k-points, further k-points of its own for the field's response): 1.7 min on 16 vCPUs (AMD EPYC).", "pydefect, finite-size charge corrections, 17 runs: 2 to 3 s each on 4 vCPUs, summing to 42 s.", "Its runs, timed or not, include those on the perfect crystal, and the semilocal search for the defect's structures."]}}